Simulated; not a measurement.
{"formula": "BaBi2Se4", "space_group": "Cmcm", "property": "Seebeck coefficient against doping and temperature", "of": {"carriers": "electrons"}, "method": {"name": "Boltzmann equation at a constant relaxation time, on r²SCAN's bands with spin–orbit coupling and without rVV10", "program": "The DFT code and BoltzTraP2 26.3.1", "known_error": "In our tests on 18 doped crystals with gaps under 1 eV in r²SCAN, it missed 76 measured coefficients by 24 μV/K in the median, and nine in ten by under 100. Our checks add no k-points between the lines that a note describes, so a value can occasionally be off by several times what they show, above all where many bands cross near an edge, as in a supercell."}, "notes": ["The undoped values hang on the gap, and the coefficient above all on the assumption that electrons and holes have the same relaxation time. At 300 K they hold only for a perfect crystal, since a real one's defects can outnumber so few carriers.", "Each mass is that of one parabolic band with as many electrons and the same conductivity or Seebeck coefficient. Those are of the electrons alone, and count the undoped crystal's own among them.", "The values without an axis are for grains of all orientations side by side.", "While one sign of carrier conducts, the coefficient depends on how the relaxation time changes with energy, and not on its length. The second set of values has scattering in proportion to the density of states, which in doped crystals missed measurements by more, nearly always falling short, and sometimes had the wrong sign.", "Doping only moves the Fermi level in the static crystal's bands, which is crude at 10²¹ per cm³. Phonon drag and polarons are left out, and whether the crystal can be so doped or so heated isn't calculated.", "The remaining notes are on the crystal's structure and ground state.", "The ground state's two gaps alone don't show whether spin–orbit coupling has inverted the bands.", "Without spin–orbit coupling, the gap in r²SCAN+rVV10 of a compound of Pb, Bi or Po can be far wider than the real one, as it is in PbTe and Bi₂Te₃.", "With spin–orbit coupling a gap in r²SCAN+rVV10 is usually too narrow, unless the bands are inverted, so it needn't be nearer the real one than the gap without."], "caution": "Some of these results are doubtful; see the notes after them.", "structure": {"cell": {"a": 4.261, "b": 13.914, "c": 14.407}, "sites": [["Ba", "4c", 0, 0.1114, 0.25], ["Bi", "8f", 0, 0.3655, 0.0689], ["Se", "4a", 0, 0, 0], ["Se", "4c", 0, 0.4427, 0.25], ["Se", "8f", 0, 0.2687, 0.6146]], "relaxed_in": "r²SCAN+rVV10", "starting_structure": "a calculated one from the Alexandria database"}, "values": {"net_doping_per_cm3": [1e+18, 1e+19, 1e+20, 1e+21], "seebeck_coefficient_microvolt_per_K": {"300 K": [-256, -105, -39, null], "600 K": [-176, -178, -79, null], "900 K": [-125, -153, -118, null]}, "seebeck_coefficient_with_scattering_by_density_of_states_microvolt_per_K": {"300 K": [-193, -50, -2, null], "600 K": [-195, -107, -11, null], "900 K": [-137, -117, -28, null]}, "seebeck_coefficient_by_axis_microvolt_per_K": {"a": {"300 K": [-262, -110, -43, null], "600 K": [-232, -191, -89, null], "900 K": [-192, -196, -132, null]}, "b": {"300 K": [-253, -100, -36, null], "600 K": [-187, -172, -74, null], "900 K": [-123, -147, -109, null]}, "c": {"300 K": [-249, -98, -28, null], "600 K": [-70, -156, -57, null], "900 K": [-2, -64, -84, null]}}, "conductivity_over_relaxation_time_1e18_per_ohm_m_s": {"300 K": [0.16, 1.4, 8.5, null], "600 K": [0.42, 1.3, 8.2, null], "900 K": [1.5, 1.9, 7.7, null]}, "conductivity_over_relaxation_time_by_axis_1e18_per_ohm_m_s": {"a": {"300 K": [0.23, 2.0, 15, null], "600 K": [0.6, 1.9, 14, null], "900 K": [2.3, 3.0, 14, null]}, "b": {"300 K": [0.13, 1.1, 5.9, null], "600 K": [0.31, 0.94, 5.6, null], "900 K": [1.1, 1.4, 5.3, null]}, "c": {"300 K": [0.13, 1.0, 5.1, null], "600 K": [0.34, 0.89, 4.7, null], "900 K": [1.2, 1.4, 4.2, null]}}, "undoped_seebeck_coefficient_microvolt_per_K": {"300 K": -260, "600 K": -148, "900 K": -121}, "undoped_seebeck_coefficient_with_scattering_by_density_of_states_microvolt_per_K": {"300 K": -424, "600 K": -209, "900 K": -140}, "undoped_seebeck_coefficient_by_axis_microvolt_per_K": {"a": {"300 K": -347, "600 K": -222, "900 K": -190}, "b": {"300 K": -319, "600 K": -165, "900 K": -119}, "c": {"300 K": -90, "600 K": -15, "900 K": 7}}, "undoped_conductivity_over_relaxation_time_1e18_per_ohm_m_s": {"300 K": 0.0085, "600 K": 0.36, "900 K": 1.5}, "undoped_conductivity_over_relaxation_time_by_axis_1e18_per_ohm_m_s": {"a": {"300 K": 0.011, "600 K": 0.51, "900 K": 2.2}, "b": {"300 K": 0.0065, "600 K": 0.27, "900 K": 1.1}, "c": {"300 K": 0.0079, "600 K": 0.32, "900 K": 1.2}}, "undoped_carriers_of_each_sign_per_cm3": {"300 K": 4.1e+16, "600 K": 2.3e+18, "900 K": 1.3e+19}, "fermi_level_above_the_conduction_band_bottom_eV": {"300 K": [-0.01, 0.09, 0.31, null], "600 K": [-0.02, 0.06, 0.29, null], "900 K": [0.02, 0.06, 0.27, null]}, "conductivity_mass_in_electron_masses": {"300 K": [0.17, 0.21, 0.33, null], "600 K": [0.22, 0.24, 0.34, null], "900 K": [0.28, 0.28, 0.37, null]}, "seebeck_mass_in_electron_masses": {"300 K": [0.15, 0.18, 0.28, null], "600 K": [0.19, 0.2, 0.3, null], "900 K": [0.24, 0.24, 0.32, null]}, "highest_power_factor_over_relaxation_time_1e10_W_per_m_K2_s": {"300 K": 1.9, "600 K": 6.5, "900 K": 12}, "doping_at_that_power_factor_per_cm3": {"300 K": 3e+20, "600 K": 3e+20, "900 K": 3e+20}, "seebeck_coefficient_at_that_power_factor_microvolt_per_K": {"300 K": -31, "600 K": -56, "900 K": -83}, "with_a_coefficient_of_at_least_100_microvolt_per_K": {"highest_power_factor_over_relaxation_time_1e10_W_per_m_K2_s": {"300 K": 1.5, "600 K": 4.9, "900 K": 12}, "doping_at_that_power_factor_per_cm3": {"300 K": 7e+18, "600 K": 5e+19, "900 K": 2e+20}, "seebeck_coefficient_at_that_power_factor_microvolt_per_K": {"300 K": -126, "600 K": -100, "900 K": -101}}, "gap_of_these_bands_eV": 0.25}, "ground_state": {"method": "r²SCAN+rVV10", "program": "dft", "energy_above_hull_meV_per_atom": 39, "magnetic_order": "none"}, "notes_on_the_results": {"notes": ["The undoped crystal's own electrons and holes change the coefficient by 10 μV/K or more up to 10¹⁸ per cm³ at 600 K and up to 10¹⁹ at 900 K, and the second set's often at heavier doping and lower temperature too. Those values hang on the gap, and on giving electrons and holes the same relaxation time. r²SCAN usually makes a gap too narrow. HSE06 gives these bands a gap of 0.38 eV.", "The bands have a gap of 0.25 eV, against a gap of 0.91 eV without spin–orbit coupling.", "The sums count the calculated bands' states within 1.2 eV of the band edges, with BoltzTraP2's limit on the Fermi function's argument (fd._FD_XMAX) set to 60. For the second set, our script finds the mean squared velocity at each energy in bins of 0.005 meV, on up to eight randomly shifted k-meshes.", "BoltzTraP2 interpolated the bands from 796 k-points that symmetry leaves distinct, and misses further points near the edges by about 1 meV. The crystal's lattice planes lie up to 14.4 Å apart, so each k-point near a band edge was put on a line of 16 across the zone, at right angles to those planes. As a check, the sums were repeated with lines of half as many, and with a Fourier series that is smoother from one line to the next, and on a coarser mesh of the interpolated bands, each time with other random shifts. That changes the given tables of Seebeck coefficients and conductivities by 1% or less, with a coefficient's size taken as at least 86 μV/K and at most 500.", "A null Seebeck coefficient at one doping is where the Fermi level would lie over 0.5 eV beyond the gap, which wasn't calculated.", "The highest power factor is sought among the dopings of 10¹⁷ to 10²¹ per cm³ that give the coefficient the carriers' own sign, and leave the Fermi level within 0.5 eV of the gap. At 300 and 600 K it is still rising at one of those limits. At 300, 600 and 900 K its coefficient is under 100 μV/K in size, so the carriers' own conduction of heat would leave a poor thermoelectric.", "The remaining notes are on the crystal's structure and ground state.", "The crystal lies 39 meV per atom above another structure of this formula, one built by analogy with a form of BaBi₂S₄, in space group P-6."]}, "run_times": {"this_property": ["r²SCAN single point, 2 runs (14 atoms): 14 s (96 k-points) and 28 s (24 k-points) on 4 vCPUs (AMD EPYC).", "r²SCAN single point with band energies, 2 runs (14 atoms, 80 k-points): 25 s (bands at 11 k-points) and 83 s (bands at 84 k-points) on 4 vCPUs (Intel Xeon).", "r²SCAN+SOC single point with band energies, 4 runs (14 atoms, 48 k-points): from 40 s (bands at 25 k-points) to 99 s (bands at 117 k-points) on 16 vCPUs (Intel Xeon), summing to 3.9 min.", "r²SCAN+SOC single point with band energies, 4 runs (14 atoms, 48 k-points): from 3.1 min to 6.1 min (both of those: bands at 156 k-points) on 16 vCPUs (Intel Xeon), summing to 17 min.", "BoltzTraP2, band interpolation and Boltzmann transport, 4 runs (14 atoms, 12 bands): from 22 s to 44 s (both of those: 796 irreducible k-points) on 4 vCPUs (AMD EPYC), summing to 1.9 min.", "Together these used 5.9 vCPU-hours."]}}